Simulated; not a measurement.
{"formula": "LiCo2Ge", "space_group": "Fm-3m", "property": "magnetic ground state among collinear orders", "method": {"name": "r²SCAN", "program": "dft", "known_error": "On metals of V to Ni other than oxides and halides in our tests, it told rightly whether a magnet has a net moment or is an antiferromagnet in 82 of 96, made strong magnets' net moments 14% too large on average, and gave moments to 13 of 22 that have no magnetic order. Its competing phases and elements may have used any of our builds. Put on one zero, their energies agreed within 0.13 meV per atom in nine of ten, but about one magnetic run in fifty ended in another state."}, "notes": ["The moments are spins alone, and a site's is that within a sphere whose radius is about 0.4 of its atom's shortest bond.", "r²SCAN puts the magnetic metals Cr, Fe and Co too low in energy beside many of their compounds, so one that has been made can seem unstable, most of all where that element is among its competing phases.", "Plain r²SCAN's moments in the antiferromagnetic metals that we tested were about right where the measured ones are large, but 1 to 2 μB too high where those are about 2 μB or less. Plain r²SCAN also gives moments, small or large, to many metals that have no magnetic order."], "caution": "Some of these results are doubtful; see the notes after them.", "values": {"magnetic_order": "antiferromagnetic", "kind_of_order_is_decided_in_this_method": true, "net_moment_μB_per_formula_unit": 0.0, "site_moments_μB": {"Co": [0.6, -0.6]}, "list_of_orders": [{"order": "the ground state's order (spins opposed in half of the Co–Co pairs at 2.77 Å)", "energy_meV_per_magnetic_atom": -4.4}, {"order": "no moments", "energy_meV_per_magnetic_atom": 0}]}, "structure": {"cell": {"a": 5.564}, "sites": [["Li", "4a", 0, 0, 0], ["Co", "8c", 0.25, 0.25, 0.25], ["Ge", "4b", 0.5, 0.5, 0.5]], "relaxed_in": "r²SCAN", "starting_structure": "a measured one from the Crystallography Open Database"}, "ground_state": {"method": "r²SCAN", "program": "dft", "energy_above_hull_meV_per_atom": 95}, "notes_on_the_results": {"notes": ["By their coarse meshes of k-points, the list's energies can be several meV off.", "Its volume ends 6% smaller than in the measured structure from which it began, which is beyond the usual error.", "Spins are opposed in half of the Co–Co pairs at 2.78 Å and in half at 3.93 Å. The spins form (111) layers 1.6 Å apart, two up and two down. DFT often gives a metal weak moments that the real one lacks, so this one's may not be real.", "This is the lowest state found from eight collinear starts. The list's distances and energies, per Co, are from rougher runs with fewer k-points, on the structure relaxed from parallel spins. With the two compared states relaxed and with the full k-points, this state lies 6.1 meV per Co below the state without moments."]}}